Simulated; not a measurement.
{"material": "amorphous Sb₆Te₇₀Se₂₄", "family": "selector and phase-change alloys", "design": {"base": "Te", "second": "Se", "second_percent": 24, "third": "Sb", "third_percent": 6, "fourth": null, "fourth_percent": 0}, "nominal_atomic_percent": {"Sb": 6.0, "Se": 24.0, "Te": 70.0}, "method": "A learned potential (a NEP) made 4 melts of about 100 atoms at 1400 K. The DFT code then cooled them on r²SCAN+rVV10's own forces, from 1200 to 300 K at 14 K/ps under 0.3 GPa, at Γ, with large-core PAW datasets, a cutoff of 300 eV, a smearing of 0.15 eV, steps of 10 fs and a loose convergence of the electrons. It then relaxed the atoms and the volume at 0 K, with its usual datasets. The load was chosen to bring six trial glasses near their measured densities when a learned potential cooled them. So fast a quench leaves more disorder than a real glass has, and the composition may really crystallise or unmix. The DFT code calculated the cells in r²SCAN+rVV10 at Γ, without spin. A cell counts as relaxed if no force is over 0.15 eV/Å. A learned potential proposes how the ions follow a strain or a field, and directions in which it slides are pinned. That can leave one cell's modulus a fifth too high. The moduli are Voigt's averages, an upper bound. Neighbours are counted within 0.4 Å of the sum of their covalent radii but not across four-membered rings, and their means are over the atoms. The mean bond length averages each kind of bond's median. The formation energy is from the elements' crystals, in the same build and at the same cutoff but on their own k-meshes, with no correction. The electrons' responses are plain r²SCAN's. ε∞ and the Born charges are by perturbation theory, on a shifted 2×2×2 mesh. The spectrum is the DFT code's, of independent electrons on a 2×2×2 mesh, with the empty bands raised by HSE06's shift. Tauc's line is fitted where α is 100,000 to 400,000 per cm. The index is at 1550 nm, from that spectrum alone. The index leaves out the defects' absorption, below the Tauc gap or under 0.25 eV in r²SCAN. From that cut up to the foot of the range of Tauc's fit, or to 0.2 eV above the cut if that is higher, ε₂ is capped by a curve of Tauc's form, (1 − cut/E)², which is scaled to meet the spectrum there, so that ε₂ falls to zero with no step. That shape is a choice. The index's standard error holds the cut and the cap still. A nearly gapless cell's index can be a fifth from the others'. In plain r²SCAN the mean gap of the cells is 0.64 eV at Γ, but 0.46 eV on the spectrum's mesh, so a gap at Γ can overstate a cell's band gap.", "check_against_measurements": "None of these values has been checked against measurements.", "density_g_per_cm3": {"mean": 5.408, "standard_error": 0.01, "cells": 4}, "youngs_modulus_gpa": null, "refractive_index": {"mean": 4.134, "standard_error": 0.084, "cells": 4}, "static_dielectric_constant": {"mean": 23.784, "standard_error": 1.012, "cells": 3}, "tauc_gap_ev": {"mean": 0.777, "standard_error": 0.035, "cells": 4}, "mean_coordination": {"mean": 2.19, "standard_error": 0.017, "cells": 4}, "mean_bond_length_angstrom": {"mean": 2.72, "standard_error": 0.006, "cells": 4}, "formation_energy_ev_per_atom": {"mean": 0.077, "standard_error": 0.002, "cells": 4}, "reuss_lower_bound_on_youngs_modulus_gpa": null, "neighbours": {"Sb": {"Se": {"number": 1.667, "median_distance_angstrom": 2.624}, "Te": {"number": 1.458, "median_distance_angstrom": 2.862}}, "Se": {"Sb": {"number": 0.417, "median_distance_angstrom": 2.624}, "Se": {"number": 0.104, "median_distance_angstrom": 2.334}, "Te": {"number": 1.458, "median_distance_angstrom": 2.586}}, "Te": {"Sb": {"number": 0.125, "median_distance_angstrom": 2.862}, "Se": {"number": 0.5, "median_distance_angstrom": 2.586}, "Te": {"number": 1.557, "median_distance_angstrom": 2.809}}}, "spectrum": {"note": "Near and below the gap it includes the defect states that so fast a quench leaves. There one cell's transition can dominate, and so coarse a mesh can exaggerate it.", "photon_energy_ev": [0.3, 0.8, 1.3, 1.8, 2.3, 2.8, 3.3, 3.8], "epsilon_2": [0.0, 1.265, 7.037, 13.849, 16.42, 16.644, 14.473, 11.37]}, "each_cells_hse06_gap_between_levels_at_gamma_ev": [1.01, 0.661, 1.017, 1.08], "hse06_shift_of_the_spectrum_ev": 0.344, "each_cells_refractive_index": [4.157, 4.32, 4.141, 3.91], "notes_on_the_results": {"why_null": "Values of youngs_modulus_gpa and reuss_lower_bound_on_youngs_modulus_gpa that aren't known to be sound are left out.", "remarks": ["Cell 2 gave no response to a field. Its gap in r²SCAN is under 0.25 eV, at Γ or on a 2×2×2 mesh, which is too narrow for a response to a field.", "HSE06's highest filled and lowest empty levels at Γ may be a defect's.", "HSE06's shift is how much further apart it puts the six levels on each side of the gap, on average, than r²SCAN does.", "Tauc's line is fitted to the cells' mean r²SCAN spectrum of independent electrons, raised by HSE06's shift, where α is 100,000 to 400,000 cm⁻¹.", "The cells that have a spectrum have a mean density of 5.408 g/cm³.", "These cells' mean spectrum absorbs at the index's wavelength (α is about 10,000 cm⁻¹, before any cap), so that figure is the real part.", "The index depends on the place and the shape of its cut. With a linear ramp from 0.2 eV below the cut to 0.2 eV above it, in place of the cap, it would be 4.128."]}, "run_times": ["melt and quench on a learned NEP in LAMMPS, and an anneal on PET-MAD-S 1.6, of which only 4 hot melts are used here, 6 runs (100 atoms): 796 to 943 s each on 4 vCPUs (AMD EPYC, Intel Xeon).", "r²SCAN+rVV10 dynamics in the DFT code, for one of a quench's four stages, 16 runs (100 atoms): 182 to 302 s each on one H100.", "r²SCAN+rVV10 relaxation, 4 runs (100 atoms): 689 to 1,919 s each on 8 vCPUs (Intel Xeon).", "r²SCAN optical spectrum and HSE06 levels in the DFT code, 4 runs (100 atoms): 144 to 471 s each on 16 vCPUs (AMD EPYC, Intel Xeon).", "r²SCAN+rVV10 elastic constants in the DFT code, with the ions' moves proposed by the learned potential PET-MAD-S 1.6, 4 runs (100 atoms): 221 to 1,016 s each on 16 vCPUs (AMD EPYC, Intel Xeon).", "r²SCAN response to a field in the DFT code, 3 runs (100 atoms): 25 to 36 s each on one H100.", "r²SCAN+rVV10 force constants in the DFT code, along moves proposed by the learned potential PET-MAD-S 1.6, 3 runs (100 atoms): 164 to 197 s each on 16 vCPUs (AMD EPYC)."]}